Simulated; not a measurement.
{"formula": "Sr3P4", "space_group": "Fdd2", "property": "point defect", "of": {"defect": "O on P's site", "site": ["P", "16b", 0.0915, 0.1726, 0.9948]}, "method": {"name": "r²SCAN+rVV10 supercell at one k-point, searched from several starting structures in PBEsol, corrected for its size, and set against HSE06's band edges", "program": "VASP 6.6.1, with our DFT code for the band edges and the permittivity, and pydefect 0.10.1 for the correction", "known_error": "Twenty donors' levels were 0.15 eV from measured ones on average, but the seven deeper than 0.1 eV were 0.4 off and the worst 1.4; formation energies were 0.5 eV off for Schottky and Frenkel pairs, nearly all in halides, and a like calculation of neutral oxygen vacancies was 0.8 eV off."}, "notes": ["O₂ is taken as no richer than at 1000 K and 1 bar, and all else is at 0 K.", "Only the nearest neighbours are listed, so longer bonds may be left out."], "caution": "Some of these results are doubtful; see the notes after them.", "values": {"host_band_gap_eV": 1.5, "stable_charges": [1, -1], "further_charges_may_be_stable": true, "transition_levels": [{"charges": "+1/-1", "above_valence_band_eV": 0.7, "below_conduction_band_eV": 0.79}], "formation_energy_with_fermi_level_at_valence_band_top_eV": {"+1": 1.2, "-1": 2.61}, "formation_energy_with_fermi_level_in_mid_gap_eV": 1.86, "growth_for_these_energies": {"favours_the_defect": "most", "chemical_potentials_from_elements_at_0_K_eV": {"O": -4.37, "P": -0.57}, "in_equilibrium_with": ["solid SrP from the Materials Project", "solid Sr₃(PO₄)₂ from the Materials Project"]}}, "structure": {"cell": {"a": 14.26, "b": 17.33, "c": 5.833}, "sites": [["Sr", "8a", 0, 0, 0], ["Sr", "16b", 0.0022, 0.1684, 0.5048], ["P", "16b", 0.0808, 0.4988, 1.002], ["P", "16b", 0.0915, 0.1726, 0.9948]], "relaxed_in": "r²SCAN+rVV10", "starting_structure": "a measured one from the Crystallography Open Database"}, "ground_state": {"method": "r²SCAN+rVV10", "program": "our DFT code", "energy_above_hull_meV_per_atom": 0, "magnetic_order": "none"}, "notes_on_the_results": {"notes": ["Charges from +1 to −1 were calculated, in a supercell of 56 atoms whose images lie 11.7 Å apart. There, at one mean-value k-point, away from Γ, VASP relaxed nine defect structures with PBEsol, and then, with r²SCAN+rVV10, the best at each charge that the defect held. A relaxation stops, often at its first step in the second functional, once it is predicted to gain under 4 meV more in the first or 8 meV in the second, and that gain is counted. One that runs out of steps may have up to 50 meV left. The size correction (after Kumagai and Oba) uses a static permittivity of 12.3 to 16.3 by axis. Of two sites it is on the one that is lowest at a charge of +1, by 1.16 eV in PBEsol. Its other charges were started only there, and on another site its levels may differ.", "Aligned by the mean electrostatic potential, HSE06's valence-band top lies 0.24 eV below r²SCAN+rVV10's, and its conduction-band bottom 0.18 eV above r²SCAN+rVV10's, whose gap is 1.07 eV with the supercell's settings. Unless it is said below, a deep level stays put while those edges move, so its depth changes by that edge's shift.", "The level (+1/−1) is where those two charges cross, but the charge 0 may be stable between them, since the search for a trapped hole found only one that has at most a quarter of its orbital on any one atom, and whose depth this method can't give. Such a carrier can still be a small polaron that one atom shares with its neighbours. By r²SCAN or r²SCAN+rVV10, with the self-interaction taken out, most that we examined had over two thirds of their orbital on seven atoms. The charge of +1 may not be stable at all, since the state at a charge of 0 may lie lower.", "At a charge of +1, it has 1 P at 1.68 Å, where P had 1 P at 2.23 Å, and lies 0.7 Å off the site. At a charge of −1, it has 4 Sr at 2.34 to 2.48 Å, where P had 1 P at 2.23 Å (of which 1 P is now 3.32 Å away), and lies 1.2 Å off the site, and one Sr atom has moved 1.1 Å towards the defect's site.", "These further numbers aren't settled. A state at a charge of 0 isn't counted, since a carrier might trap itself more deeply. If it is counted, then by r²SCAN+rVV10's own states, at +1, 0 and −1, the metastable (0/−1) lies 0.68 eV above the valence-band top. At a charge of 0 the search for a trapped hole found one that is bound by 0.71 eV, but only 23% of it lies on its leading atom. The distortion that traps the hole costs 0.26 eV, so that its light would peak at 0.53 eV.", "The remaining notes are on the crystal's structure and ground state.", "At its size, the gap in r²SCAN+rVV10 is typically 20 to 40% too narrow, by our tests, and can be under half the real one."]}, "run_times": {"this_property": ["Our DFT code, r²SCAN single point, 2 runs (14 atoms): 14 s (24 k-points) and 38 s (160 k-points) on 4 vCPUs (AMD EPYC).", "Our DFT code, r²SCAN single point with band energies (14 atoms, 24 k-points, bands at 45 k-points): 9 s on 16 vCPUs (AMD EPYC).", "Our DFT code, r²SCAN single point with band energies, 3 runs (14 atoms): from 17 s (24 k-points, bands at 15 k-points) to 23 s (24 k-points, bands at 26 k-points) on 4 vCPUs (AMD EPYC), summing to 60 s.", "Our DFT code, HSE06 single point with band energies (14 atoms, 75 k-points, bands at 4 k-points): 4.7 min on 16 vCPUs (AMD EPYC).", "Our DFT code, r²SCAN DFPT Γ-point phonons, permittivity and Born charges with their ground state (14 atoms, 81 k-points, further k-points of its own for the field's response): 76 s on 16 vCPUs (AMD EPYC).", "pydefect, finite-size charge corrections, 22 runs: 2 to 3 s each on 4 vCPUs, summing to 47 s.", "Its runs, timed or not, include those on the perfect crystal, and any on an element, but not those behind its hull of competing phases."]}}